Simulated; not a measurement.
{"formula": "Y3NpPu2N6", "space_group": "C2/m", "property": "band gap", "method": {"name": "HSE06, without phonons or spin–orbit coupling", "program": "dft", "known_error": "In our tests HSE06 left no gap in two magnets that are measured to have one of about 1 eV or more."}, "notes": ["The calculation keeps the crystal's symmetry, so it could miss a gap that needs orbitals or charges to order, or atoms to pair.", "The remaining notes are on the crystal's structure and ground state.", "A partly filled 5f shell has several states in r²SCAN, and a calculation can end in one that is up to 0.1 eV per atom above the lowest, with another gap and another ranking of the magnetic orders. In our tests, r²SCAN's volumes for metals with moments on uranium, plutonium or americium ran from 6% too small to 15% too large.", "The ground state's moments on neptunium and plutonium are the spins alone, without the orbital moments that spin–orbit coupling brings. The real moments on neptunium and plutonium, and their order, may be quite different, and in many such metals they vanish.", "DFT can miss strong correlation in the 5f bands of neptunium and plutonium, so the real states at the Fermi level may be quite different.", "r²SCAN can give a metal moments that are too large, or that the real one lacks, and can choose the wrong order."], "values": {"band_gap_eV": 0.0}, "structure": {"cell": {"a": 6.022, "b": 10.431, "c": 6.052, "beta": 109.35}, "sites": [["Y", "2a", 0, 0, 0], ["Y", "4g", 0, 0.3319, 0], ["Np", "2d", 0, 0.5, 0.5], ["Pu", "4h", 0, 0.1665, 0.5], ["N", "4i", 0.2526, 0, 0.7484], ["N", "8j", 0.2484, 0.3348, 0.7496]], "relaxed_in": "r²SCAN", "starting_structure": "a calculated one from the Alexandria database"}, "ground_state": {"method": "r²SCAN", "program": "dft", "energy_above_hull_meV_per_atom": 7, "band_gap_eV": 0.0, "band_gap_with_spin_orbit_eV": 0.0, "magnetic_order": "antiferromagnetic"}, "run_times": {"this_property": ["HSE06 single point with band energies (24 atoms, 50 k-points, bands at 7 k-points, spin-polarised): 2.0 h on 16 vCPUs (Intel Xeon).", "HSE06 single point with band energies (24 atoms, 50 k-points, bands at 7 k-points, spin-polarised): 32 min on 32 vCPUs (Intel Xeon).", "PBEsol+U single point, 3 runs (24 atoms, 12 k-points, spin-polarised): 77 s to 9.5 min each on 4 vCPUs (Intel Xeon), summing to 12 min.", "PBEsol+U search for the lowest filling of the orbitals (24 atoms, 12 k-points, spin-polarised, light settings): 18 min on 4 vCPUs (Intel Xeon).", "HSE06 single point with band energies, with its SCF unconverged, 4 runs (24 atoms, 50 k-points, bands at 7 k-points, spin-polarised): 8.1 to 15 min each on 32 vCPUs (Intel Xeon), summing to 44 min.", "Together these used 74 vCPU-hours."]}}